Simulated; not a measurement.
{"formula": "SrPt2Sn2", "space_group": "C2/m", "property": "orbital make-up of the electronic states", "method": {"name": "r²SCAN, with Löwdin's projections of the states", "program": "our DFT code", "known_error": "In our tests on 61 crystals, our DFT code and VASP agreed within 0.05 eV on a centre and 1 point on a share nine times in ten, but another choice of orbitals often changes a share by 10 to 60% of itself, and typically moves a centre by 0.1 eV, or by 0.3 for an early metal's d and 0.7 for a metal's p."}, "notes": ["Our DFT code projects the states on free atoms' orbitals, made orthogonal by Löwdin's method, and our own script averages over energy, so counts and shares are approximate.", "A shell's centre is the mean energy of the middle 80% of its filled states, over all its element's atoms, and its marks are the means around their 10% and 90% points. Its count includes its share of the bonds, so a formally empty shell has one too.", "Energies are from the Fermi level, and states are counted down to −12 eV, or −17 for Sn 5s and Sn 5p. A shell may have gaps between its marks, so its centre is a mean and needn't be a level. Weight in a distant band can pull a mark far out, and the centre too.", "Densities of states are of both spins, and are converged to about 5%, except beside narrow peaks and in dips. Those at the Fermi level are averaged over about 0.1 eV, so beside a steep edge they take in its tail.", "The rest of the states lies in shells that aren't named, such as most elements' outer s, or in no orbital, as between the atoms. Most metals' empty p shells aren't projected on, so their neighbours' counts and shares take in part of that weight.", "The empty d shell of Sr is projected on for the shares, and not for the counts.", "The d shell of Sr is wide enough to take in part of the neighbours' states, so its weight at the Fermi level can be too high.", "These states are calculated without spin–orbit coupling, which would split Pt 5d and Sn 5p."], "caution": "The crystal's structure or ground state is in some doubt; see the notes after the results.", "values": {"filled_shells": {"Pt 5d": {"electrons_per_atom": 9.2, "centre_eV": -3.31, "lower_mark_eV": -4.9, "upper_mark_eV": -1.8}, "Sn 5s": {"electrons_per_atom": 1.5, "centre_eV": -7.68, "lower_mark_eV": -9.7, "upper_mark_eV": -1.9}, "Sn 5p": {"electrons_per_atom": 2.9, "centre_eV": -3.28, "lower_mark_eV": -6.2, "upper_mark_eV": -0.6}}, "states_at_the_fermi_level_per_eV_per_atom": 0.33, "mean_states_per_eV_per_atom_in_ranges_from_the_fermi_level": {"−1.5 to 0 eV": 0.45, "−0.3 to 0 eV": 0.33, "0 to 0.3 eV": 0.35, "0 to 1.5 eV": 0.39}, "shares_at_the_fermi_level_percent": {"Sn 5p": 40, "Pt 5d": 26, "Sr 4d": 15, "Sn 5s": 7, "the rest": 12}, "states_at_the_fermi_level_per_eV_per_atom_of_its_element": {"Sr 4d": 0.25, "Pt 5d": 0.21, "Sn 5s": 0.059, "Sn 5p": 0.32}}, "structure": {"cell": {"a": 6.487, "b": 7.092, "c": 5.894, "beta": 117.66}, "sites": [["Sr", "2a", 0, 0, 0], ["Pt", "4h", 0, 0.1997, 0.5], ["Sn", "4i", 0.3935, 0, 0.7071]], "relaxed_in": "r²SCAN", "starting_structure": "a calculated one from the Alexandria database"}, "ground_state": {"method": "r²SCAN", "program": "our DFT code", "energy_above_hull_meV_per_atom": 62, "magnetic_order": "none"}, "notes_on_the_results": {"notes": ["Within 1.5 eV of the Fermi level the density of states, per eV and atom and averaged over about 0.1 eV, is highest (0.64) at −0.70 eV. It stays above half of that from −1.33 to −0.12 eV. Within 1.5 eV of the Fermi level it is lowest (0.29) at −1.45 eV.", "The remaining notes are on the crystal's structure and ground state.", "The crystal lies 62 meV per atom above another structure of this formula, one from OQMD in space group P2_1/m."]}, "run_times": {"this_property": ["Our DFT code, r²SCAN single point with density of states, 2 runs (5 atoms, 448 k-points, 2,925-point k-mesh for the density of states): 16 to 33 s each on 16 vCPUs.", "Of these, the runs added for the analysis of the shells (methods run: r²SCAN) used 4.3 vCPU-minutes.", "Of these, the runs added for the analysis of the Fermi level (methods run: r²SCAN) used 8.8 vCPU-minutes.", "A calculation may also rest on runs that weren't added for it."]}}